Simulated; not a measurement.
{"series": "on several surfaces: first SiMe₂(NMe₂)₂ binds at X–H and loses NMe₂ as HNMe₂; and in this step the grafted group loses NMe₂ as HNMe₂ to another X–H", "what_changes": "the surface", "about": "These values are gathered from the members' own records, and the series may have further members that aren't given here. A pair of members is compared in the methods that have both. The methods disagree on it if two put it in opposite orders, each by more than any stated margin, and it's otherwise too close to tell if one is within that margin. Signs are counted likewise. A percentage is null where the mean size is within the margin. Agreement between methods doesn't show that they're right.", "quantities": [{"quantity": "the barrier from the lowest earlier minimum on the surface to the saddle, in eV", "methods_and_checks": [{"for": ["amorphous InGaZnO₄ with 6.9 OH per nm²", "hydroxylated α-Al₂O₃(0001), with 15.3 bridging OH per nm²"], "about": "Plane-wave PAW DFT on slabs in the DFT code, with no zero-point terms. A learned potential proposed the structures, r²SCAN+rVV10 converged them, and any other method is a single point on those. This sort of step missed our check against measurements. Against 4 measured apparent activation energies, of silanes with silica's OH and of water with Al–CH₃, with zero-point terms added, r²SCAN+rVV10 was off by 0.27 eV on average (31% of their mean size), and too low in 2. On the same structures the error was 0.26 eV (30%) in HSE06-D3(BJ), 0.28 eV (33%) in rev-vdW-DF2, 0.48 eV (56%) in RPBE. Of 5 differences over 0.3 eV between those cases, r²SCAN+rVV10 had the right sign in 3, and was off by 0.45 eV (55%) on average. One reference was measured in supercritical CO₂, and one is our slope through two measured rates. No barrier of a metal precursor, or on a nitride, was checked. As a rough test of energies, one molecule's ligand exchanges in r²SCAN+rVV10 released this share of a whole cycle's measured heat, which includes the film's condensation: 72% for Al₂O₃. RPBE has no dispersion term, so can put a state that dispersion binds, as it does a large adsorbed molecule, far too high. The methods' agreement is therefore also counted without it."}, {"for": ["amorphous SiO₂ with 4.1 OH per nm²"], "about": "Plane-wave PAW DFT on slabs in the DFT code, with no zero-point terms. A learned potential proposed the structures, r²SCAN+rVV10 converged them, and any other method is a single point on those. This sort of step missed our check against measurements. Against 4 measured apparent activation energies, of silanes with silica's OH and of water with Al–CH₃, with zero-point terms added, r²SCAN+rVV10 was off by 0.27 eV on average (31% of their mean size), and too low in 2. On the same structures the error was 0.26 eV (30%) in HSE06-D3(BJ), 0.28 eV (33%) in rev-vdW-DF2, 0.48 eV (56%) in RPBE. Of 5 differences over 0.3 eV between those cases, r²SCAN+rVV10 had the right sign in 3, and was off by 0.45 eV (55%) on average. One reference was measured in supercritical CO₂, and one is our slope through two measured rates. No barrier of a metal precursor, or on a nitride, was checked. As a rough test of energies, one molecule's ligand exchanges in r²SCAN+rVV10 released this share of a whole cycle's measured heat, which includes the film's condensation: 72% for Al₂O₃. RPBE has no dispersion term, so can put a state that dispersion binds, as it does a large adsorbed molecule, far too high. The methods' agreement is therefore also counted without it. A value “on a cluster” is a hybrid's on the slab, corrected to the named method on a cluster that is cut from it, and so isn't independent of that hybrid's."}], "members": [{"member": "amorphous InGaZnO₄ with 6.9 OH per nm²", "note": "Only a part of the step has a saddle."}, {"member": "amorphous SiO₂ with 4.1 OH per nm²", "note": "Its own record lists a doubt. Its first exchange was kept to paired silanols, and so may be at another site than that exchange's own record has. It lies at whichever site of one amorphous patch its own search chose, so a difference from another member can be that of their sites.", "r²SCAN+rVV10": 0.82, "CCSD(T) on a cluster": 0.84, "HSE06-D3(BJ)": 0.92, "rev-vdW-DF2": 0.8, "RPBE": 0.87, "ωB97M-V": 0.81}, {"member": "hydroxylated α-Al₂O₃(0001), with 15.3 bridging OH per nm²", "r²SCAN+rVV10": 1.0, "HSE06-D3(BJ)": 1.05, "rev-vdW-DF2": 0.92, "RPBE": 1.06, "ωB97M-V": 1.0}], "agreement": {"margin": 0.03, "all methods but CCSD(T) on a cluster and RPBE": {"on_each_member's_sign": {"agree": 2, "disagree": 0}, "on_each_pair's_order": {"agree": 1, "disagree": 0}}, "all methods": {"on_each_member's_sign": {"agree": 2, "disagree": 0}, "on_each_pair's_order": {"agree": 1, "disagree": 0}}, "HSE06-D3(BJ) against r²SCAN+rVV10": {"on_each_member's_sign": {"agree": 2, "disagree": 0}, "on_each_pair's_order": {"agree": 1, "disagree": 0}, "mean_difference": 0.075, "mean_absolute_difference_as_percent_of_the_mean_size": 8.2, "mean_absolute_difference_in_changes_between_members_as_percent_of_their_mean_size": 27.8}, "rev-vdW-DF2 against r²SCAN+rVV10": {"on_each_member's_sign": {"agree": 2, "disagree": 0}, "on_each_pair's_order": {"agree": 1, "disagree": 0}, "mean_difference": -0.05, "mean_absolute_difference_as_percent_of_the_mean_size": 5.5, "mean_absolute_difference_in_changes_between_members_as_percent_of_their_mean_size": 33.3}, "ωB97M-V against r²SCAN+rVV10": {"on_each_member's_sign": {"agree": 2, "disagree": 0}, "on_each_pair's_order": {"agree": 1, "disagree": 0}, "mean_difference": -0.005, "mean_absolute_difference_as_percent_of_the_mean_size": 0.5, "mean_absolute_difference_in_changes_between_members_as_percent_of_their_mean_size": 5.6}, "RPBE against r²SCAN+rVV10": {"on_each_member's_sign": {"agree": 2, "disagree": 0}, "on_each_pair's_order": {"agree": 1, "disagree": 0}, "mean_difference": 0.055, "mean_absolute_difference_as_percent_of_the_mean_size": 6.0, "mean_absolute_difference_in_changes_between_members_as_percent_of_their_mean_size": 5.6}}}, {"quantity": "the largest rise on the whole way from the reactants to the products, any desorption included, in eV", "methods_and_checks": [{"for": ["amorphous InGaZnO₄ with 6.9 OH per nm²", "hydroxylated α-Al₂O₃(0001), with 15.3 bridging OH per nm²"], "about": "Plane-wave PAW DFT on slabs in the DFT code, with no zero-point terms. A learned potential proposed the structures, r²SCAN+rVV10 converged them, and any other method is a single point on those. This sort of step missed our check against measurements. Against 4 measured apparent activation energies, of silanes with silica's OH and of water with Al–CH₃, with zero-point terms added, r²SCAN+rVV10 was off by 0.27 eV on average (31% of their mean size), and too low in 2. On the same structures the error was 0.26 eV (30%) in HSE06-D3(BJ), 0.28 eV (33%) in rev-vdW-DF2, 0.48 eV (56%) in RPBE. Of 5 differences over 0.3 eV between those cases, r²SCAN+rVV10 had the right sign in 3, and was off by 0.45 eV (55%) on average. One reference was measured in supercritical CO₂, and one is our slope through two measured rates. No barrier of a metal precursor, or on a nitride, was checked. As a rough test of energies, one molecule's ligand exchanges in r²SCAN+rVV10 released this share of a whole cycle's measured heat, which includes the film's condensation: 72% for Al₂O₃. RPBE has no dispersion term, so can put a state that dispersion binds, as it does a large adsorbed molecule, far too high. The methods' agreement is therefore also counted without it."}, {"for": ["amorphous SiO₂ with 4.1 OH per nm²"], "about": "Plane-wave PAW DFT on slabs in the DFT code, with no zero-point terms. A learned potential proposed the structures, r²SCAN+rVV10 converged them, and any other method is a single point on those. This sort of step missed our check against measurements. Against 4 measured apparent activation energies, of silanes with silica's OH and of water with Al–CH₃, with zero-point terms added, r²SCAN+rVV10 was off by 0.27 eV on average (31% of their mean size), and too low in 2. On the same structures the error was 0.26 eV (30%) in HSE06-D3(BJ), 0.28 eV (33%) in rev-vdW-DF2, 0.48 eV (56%) in RPBE. Of 5 differences over 0.3 eV between those cases, r²SCAN+rVV10 had the right sign in 3, and was off by 0.45 eV (55%) on average. One reference was measured in supercritical CO₂, and one is our slope through two measured rates. No barrier of a metal precursor, or on a nitride, was checked. As a rough test of energies, one molecule's ligand exchanges in r²SCAN+rVV10 released this share of a whole cycle's measured heat, which includes the film's condensation: 72% for Al₂O₃. RPBE has no dispersion term, so can put a state that dispersion binds, as it does a large adsorbed molecule, far too high. The methods' agreement is therefore also counted without it. A value “on a cluster” is a hybrid's on the slab, corrected to the named method on a cluster that is cut from it, and so isn't independent of that hybrid's."}], "members": [{"member": "amorphous InGaZnO₄ with 6.9 OH per nm²", "note": "Its own record lists a doubt. Its step draws two distant sites together, and its energies may be far lower at a closer pair. Its largest rise ends at a product far above its lowest. It lies at whichever site of one amorphous patch its own search chose, so a difference from another member can be that of their sites.", "r²SCAN+rVV10": 1.19, "HSE06-D3(BJ)": 1.25, "rev-vdW-DF2": 1.08, "RPBE": 1.48, "ωB97M-V": 1.17}, {"member": "amorphous SiO₂ with 4.1 OH per nm²", "note": "Its own record lists a doubt. Its first exchange was kept to paired silanols, and so may be at another site than that exchange's own record has. It lies at whichever site of one amorphous patch its own search chose, so a difference from another member can be that of their sites.", "r²SCAN+rVV10": 0.82, "CCSD(T) on a cluster": 0.84, "HSE06-D3(BJ)": 0.92, "rev-vdW-DF2": 0.8, "RPBE": 0.87, "ωB97M-V": 0.81}, {"member": "hydroxylated α-Al₂O₃(0001), with 15.3 bridging OH per nm²", "r²SCAN+rVV10": 1.0, "HSE06-D3(BJ)": 1.05, "rev-vdW-DF2": 0.92, "RPBE": 1.06, "ωB97M-V": 1.0}], "agreement": {"margin": 0.03, "all methods but RPBE and CCSD(T) on a cluster": {"on_each_member's_sign": {"agree": 3, "disagree": 0}, "on_each_pair's_order": {"agree": 3, "disagree": 0}}, "all methods": {"on_each_member's_sign": {"agree": 3, "disagree": 0}, "on_each_pair's_order": {"agree": 3, "disagree": 0}}, "HSE06-D3(BJ) against r²SCAN+rVV10": {"on_each_member's_sign": {"agree": 3, "disagree": 0}, "on_each_pair's_order": {"agree": 3, "disagree": 0}, "mean_difference": 0.07, "mean_absolute_difference_as_percent_of_the_mean_size": 7.0, "mean_absolute_difference_in_changes_between_members_as_percent_of_their_mean_size": 13.5}, "rev-vdW-DF2 against r²SCAN+rVV10": {"on_each_member's_sign": {"agree": 3, "disagree": 0}, "on_each_pair's_order": {"agree": 3, "disagree": 0}, "mean_difference": -0.07, "mean_absolute_difference_as_percent_of_the_mean_size": 7.0, "mean_absolute_difference_in_changes_between_members_as_percent_of_their_mean_size": 24.3}, "ωB97M-V against r²SCAN+rVV10": {"on_each_member's_sign": {"agree": 3, "disagree": 0}, "on_each_pair's_order": {"agree": 3, "disagree": 0}, "mean_difference": -0.01, "mean_absolute_difference_as_percent_of_the_mean_size": 1.0, "mean_absolute_difference_in_changes_between_members_as_percent_of_their_mean_size": 5.4}, "RPBE against r²SCAN+rVV10": {"on_each_member's_sign": {"agree": 3, "disagree": 0}, "on_each_pair's_order": {"agree": 3, "disagree": 0}, "mean_difference": 0.133, "mean_absolute_difference_as_percent_of_the_mean_size": 13.3, "mean_absolute_difference_in_changes_between_members_as_percent_of_their_mean_size": 64.9}}}, {"quantity": "the reaction energy, in eV", "methods_and_checks": [{"for": ["amorphous InGaZnO₄ with 6.9 OH per nm²", "hydroxylated α-Al₂O₃(0001), with 15.3 bridging OH per nm²"], "about": "Plane-wave PAW DFT on slabs in the DFT code, with no zero-point terms. A learned potential proposed the structures, r²SCAN+rVV10 converged them, and any other method is a single point on those. This sort of step missed our check against measurements. Against 4 measured apparent activation energies, of silanes with silica's OH and of water with Al–CH₃, with zero-point terms added, r²SCAN+rVV10 was off by 0.27 eV on average (31% of their mean size), and too low in 2. On the same structures the error was 0.26 eV (30%) in HSE06-D3(BJ), 0.28 eV (33%) in rev-vdW-DF2, 0.48 eV (56%) in RPBE. Of 5 differences over 0.3 eV between those cases, r²SCAN+rVV10 had the right sign in 3, and was off by 0.45 eV (55%) on average. One reference was measured in supercritical CO₂, and one is our slope through two measured rates. No barrier of a metal precursor, or on a nitride, was checked. As a rough test of energies, one molecule's ligand exchanges in r²SCAN+rVV10 released this share of a whole cycle's measured heat, which includes the film's condensation: 72% for Al₂O₃. RPBE has no dispersion term, so can put a state that dispersion binds, as it does a large adsorbed molecule, far too high. The methods' agreement is therefore also counted without it."}, {"for": ["amorphous SiO₂ with 4.1 OH per nm²"], "about": "Plane-wave PAW DFT on slabs in the DFT code, with no zero-point terms. A learned potential proposed the structures, r²SCAN+rVV10 converged them, and any other method is a single point on those. This sort of step missed our check against measurements. Against 4 measured apparent activation energies, of silanes with silica's OH and of water with Al–CH₃, with zero-point terms added, r²SCAN+rVV10 was off by 0.27 eV on average (31% of their mean size), and too low in 2. On the same structures the error was 0.26 eV (30%) in HSE06-D3(BJ), 0.28 eV (33%) in rev-vdW-DF2, 0.48 eV (56%) in RPBE. Of 5 differences over 0.3 eV between those cases, r²SCAN+rVV10 had the right sign in 3, and was off by 0.45 eV (55%) on average. One reference was measured in supercritical CO₂, and one is our slope through two measured rates. No barrier of a metal precursor, or on a nitride, was checked. As a rough test of energies, one molecule's ligand exchanges in r²SCAN+rVV10 released this share of a whole cycle's measured heat, which includes the film's condensation: 72% for Al₂O₃. RPBE has no dispersion term, so can put a state that dispersion binds, as it does a large adsorbed molecule, far too high. The methods' agreement is therefore also counted without it. A value “on a cluster” is a hybrid's on the slab, corrected to the named method on a cluster that is cut from it, and so isn't independent of that hybrid's."}], "members": [{"member": "amorphous InGaZnO₄ with 6.9 OH per nm²", "note": "Its own record lists a doubt. Its step draws two distant sites together, and its energies may be far lower at a closer pair. Its largest rise ends at a product far above its lowest. It lies at whichever site of one amorphous patch its own search chose, so a difference from another member can be that of their sites.", "r²SCAN+rVV10": 0.2, "HSE06-D3(BJ)": 0.22, "rev-vdW-DF2": 0.25, "RPBE": -0.47, "ωB97M-V": 0.2}, {"member": "amorphous SiO₂ with 4.1 OH per nm²", "note": "Its own record lists a doubt. Its first exchange was kept to paired silanols, and so may be at another site than that exchange's own record has. It lies at whichever site of one amorphous patch its own search chose, so a difference from another member can be that of their sites.", "r²SCAN+rVV10": 0.24, "CCSD(T) on a cluster": 0.19, "HSE06-D3(BJ)": 0.27, "rev-vdW-DF2": 0.26, "RPBE": -0.32, "ωB97M-V": 0.21}, {"member": "hydroxylated α-Al₂O₃(0001), with 15.3 bridging OH per nm²", "r²SCAN+rVV10": 0.53, "HSE06-D3(BJ)": 0.47, "rev-vdW-DF2": 0.47, "RPBE": -0.42, "ωB97M-V": 0.5}], "agreement": {"margin": 0.03, "all methods but RPBE and CCSD(T) on a cluster": {"on_each_member's_sign": {"agree": 3, "disagree": 0}, "on_each_pair's_order": {"agree": 2, "disagree": 0, "too_close_to_tell": 1}}, "all methods": {"on_each_member's_sign": {"agree": 0, "disagree": 3}, "on_each_pair's_order": {"agree": 1, "disagree": 1, "too_close_to_tell": 1}}, "HSE06-D3(BJ) against r²SCAN+rVV10": {"on_each_member's_sign": {"agree": 3, "disagree": 0}, "on_each_pair's_order": {"agree": 3, "disagree": 0}, "mean_difference": -0.00333, "mean_absolute_difference_as_percent_of_the_mean_size": 11.3, "mean_absolute_difference_in_changes_between_members_as_percent_of_their_mean_size": 27.3}, "rev-vdW-DF2 against r²SCAN+rVV10": {"on_each_member's_sign": {"agree": 3, "disagree": 0}, "on_each_pair's_order": {"agree": 2, "disagree": 0, "too_close_to_tell": 1}, "mean_difference": 0.00333, "mean_absolute_difference_as_percent_of_the_mean_size": 13.4, "mean_absolute_difference_in_changes_between_members_as_percent_of_their_mean_size": 33.3}, "ωB97M-V against r²SCAN+rVV10": {"on_each_member's_sign": {"agree": 3, "disagree": 0}, "on_each_pair's_order": {"agree": 2, "disagree": 0, "too_close_to_tell": 1}, "mean_difference": -0.02, "mean_absolute_difference_as_percent_of_the_mean_size": 6.2, "mean_absolute_difference_in_changes_between_members_as_percent_of_their_mean_size": 9.1}, "RPBE against r²SCAN+rVV10": {"on_each_member's_sign": {"agree": 0, "disagree": 3}, "on_each_pair's_order": {"agree": 2, "disagree": 1}, "mean_difference": -0.727, "mean_absolute_difference_as_percent_of_the_mean_size": 224.7, "mean_absolute_difference_in_changes_between_members_as_percent_of_their_mean_size": 118.2}}}]}